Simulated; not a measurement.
{"formula": "PuSI", "space_group": "Pmmn", "property": "electric field gradients and quadrupole couplings", "method": {"name": "r²SCAN+rVV10", "program": "dft", "known_error": "In our tests on 74 crystals, none a known magnet or with a U, 83 quadrupole couplings lay typically 10% from the measured ones, but small ones can be far off, and in four salts with nearly degenerate d orbitals Fe's Mössbauer splittings were mostly 1.6 to 3 times too large."}, "notes": ["The gradients are for atoms at rest. Vzz is the tensor's principal value of largest size. A coupling is the size of eQVzz/h, for the isotope's tabulated quadrupole moment Q (Stone, IAEA, INDC(NDS)-0833, 2021).", "Spin–orbit coupling is left out, which can move the gradients at and beside Pu and I. In our tests it moved some heavy elements' by next to nothing, and Bi's in Bi₂Se₃ by over half.", "The gradients are those of the magnetic state, whose order, uneven filling of the orbitals or slight distortion can give a site a gradient or an asymmetry that the structure's symmetry forbids. Where it makes a site's atoms differ, the largest is given. An NQR line leaves out the hyperfine field of that order, which would split it.", "The remaining notes are on the crystal's structure and ground state.", "A partly filled 5f shell has several states in r²SCAN, and a calculation can end in one that is up to 0.1 eV per atom above the lowest, with another gap and another ranking of the magnetic orders.", "r²SCAN puts the filled 5f levels of plutonium too high and the empty ones too low, so the real gap may be much wider than r²SCAN's.", "The ground state's two gaps alone don't show whether spin–orbit coupling has inverted the bands.", "r²SCAN+rVV10 can choose the wrong magnetic order, or give one to a crystal that really has none."], "caution": "The crystal's structure or ground state is in some doubt; see the notes after the results.", "structure": {"origin_choice": 2, "cell": {"a": 4.401, "b": 5.417, "c": 9.02}, "sites": [["Pu", "2a", 0.25, 0.25, 0.1259], ["S", "2b", 0.25, 0.75, 0.0664], ["I", "2b", 0.25, 0.75, 0.6307]], "relaxed_in": "r²SCAN+rVV10", "starting_structure": "a calculated one, made by putting other elements into a structure from the Materials Project or the Crystallography Open Database and relaxing it with the learned potential PET-OMat"}, "values": {"sites": {"Pu": {"Vzz_1e21_V_per_m2": null}, "S": {"Vzz_1e21_V_per_m2": -0.46, "asymmetry": 0.56, "isotope": "33S", "quadrupole_coupling_size_MHz": 0.764, "highest_NQR_line_MHz": 0.402}, "I": {"Vzz_1e21_V_per_m2": -8.96, "asymmetry": 0.22, "Vzz_axis": "along b", "isotope": "127I", "quadrupole_coupling_size_MHz": 149, "highest_NQR_line_MHz": 44.3}}}, "ground_state": {"method": "r²SCAN+rVV10", "program": "dft", "energy_above_hull_meV_per_atom": 42, "magnetic_order": "ferromagnetic", "kind_of_order_is_decided_in_this_method": false}, "notes_on_the_results": {"notes": ["In 10²¹ V/m², Vzz comes out as +20.6 (asymmetry 0.10) at Pu. That isn't given as a value, since the f shell may be partly filled, and this calculation can't be relied on for which of its orbitals are filled.", "By Löwdin's projections, I's p orbital along the axis of Vzz holds 1.78 electrons, and the two across it 1.71 each on average. These counts move charge from anions to cations, so they compare only between sites with like neighbours, and to about 0.03 electron. In our tests an imbalance of under 0.2 electron followed the gradient poorly.", "The remaining notes are on the crystal's structure and ground state.", "The ground state's moments on plutonium are the spins alone, without the orbital moments that spin–orbit coupling brings. The real moments on plutonium, and their order, may be quite different, or they may vanish.", "The magnetic order is undecided, since the lowest states are too close to rank with confidence."]}, "run_times": {"this_property": ["r²SCAN+rVV10 single point with electric field gradients (6 atoms, 192 k-points, spin-polarised): 2.0 min on 4 vCPUs (Intel Xeon).", "r²SCAN+rVV10 single point (6 atoms, 192 k-points, spin-polarised): 1.9 min on 4 vCPUs (Intel Xeon).", "Together these used 16 vCPU-minutes."]}}